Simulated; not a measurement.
{"formula": "RbBiO3", "space_group": "R-3", "property": "relaxed structure and formation energy", "method": {"name": "r²SCAN", "program": "dft", "known_error": "On oxides and halides in our tests, it missed measured formation enthalpies by 0.07 eV per atom and volumes by 1% on average. Its competing phases and elements may have used any of our builds. Put on one zero, their energies agreed within 0.13 meV per atom in nine of ten, but about one magnetic run in fifty ended in another state."}, "notes": ["A learned potential took the relaxation's first steps, and DFT finished it. No distortion of lower symmetry was looked for, except any that an order of spins or orbitals brings, so the crystal may be unstable against one.", "The values with spin–orbit coupling rest on a further run, with no atom moved. All the others leave it out. In our tests on four compounds of Pb, formation energies lay 0.12 eV per atom below measured enthalpies on average without the coupling, and 0.03 below with it.", "The hull is built from a list of measured and predicted phases of these elements, in the same method. Most of those were relaxed by a learned potential and then loosely by DFT, which in a few left the potential's cell as it was.", "Without spin–orbit coupling, which lowers free atoms of Tl, Pb, Bi and Po, the cohesive energy is too high.", "The formation energy is relative to bcc Rb, rhombohedral Bi and O₂ molecules.", "The gap in r²SCAN is typically 20 to 30% too narrow, by our tests."], "structure": {"cell": {"a": 5.737, "c": 19.348}, "sites": [["Rb", "6c", 0, 0, 0.1391], ["Bi", "6c", 0, 0, 0.3365], ["O", "18f", 0.0061, 0.4094, 0.9367]], "relaxed_in": "r²SCAN", "before_relaxation": {"source": "a calculated one from the Open Quantum Materials Database", "space_group": "R-3", "cell": {"a": 5.771, "c": 19.11}, "sites": [["Rb", "6c", 0, 0, 0.1384], ["Bi", "6c", 0, 0, 0.3368], ["O", "18f", 0.0065, 0.4086, 0.9349]]}}, "values": {"formation_energy_eV_per_atom": -1.264, "energy_above_hull_meV_per_atom": 0, "cohesive_energy_eV_per_atom": 3.57, "band_gap_eV": 1.69, "gap_is_direct": false, "least_direct_gap_eV": 1.87, "density_g_per_cm3": 6.19, "volume_Å3_per_atom": 18.38, "magnetic_order": "none", "formation_energy_with_spin_orbit_eV_per_atom": -1.173, "band_gap_with_spin_orbit_eV": 1.72, "least_direct_gap_with_spin_orbit_eV": 1.9, "dimensions_of_bonding": 3, "is_polar": false, "nearest_neighbours_Å": {"Bi–O": 2.12, "Rb–O": 2.75}, "neighbours": {"Rb": "6 O (3 at 2.75 and 3 at 3.06 Å) [3 more O at 3.71 Å]", "Bi": "6 O (3 at 2.12 and 3 at 2.14 Å) [BiO₆ octahedron, angles 78 to 105°]", "O": "2 Bi at 2.12 and 2.14 Å (102° apart) and 2 Rb at 2.75 and 3.06 Å"}, "shortest_distances_of_other_pairs_Å": {"Bi–Bi": 3.31, "Rb–Rb": 3.48, "Rb–Bi": 3.82}, "lowest_mixture_of_other_formulas": [{"formula": "Rb2Bi4O7", "space_group": "C2/c", "share_of_atoms": 0.487, "formation_energy_eV_per_atom": -1.419, "structure_is_from": "the Materials Project"}, {"formula": "RbO2", "space_group": "Immm", "share_of_atoms": 0.375, "formation_energy_eV_per_atom": -0.936, "structure_is_by_analogy": true}, {"formula": "Bi4O7", "space_group": "P-1", "share_of_atoms": 0.138, "formation_energy_eV_per_atom": -1.197, "structure_is_from": "the Materials Project"}], "energy_above_that_mixture_meV_per_atom": -57}, "notes_on_the_results": {"notes": ["Through its 6 O, Bi shares edges with 3 Bi. That count leaves out Rb.", "Learned potentials relaxed some other structures of this formula and put them higher, and DFT didn't calculate them. The nearest is in space group Pm-3m, and is estimated to lie about 100 meV per atom higher.", "The relaxed crystal is itself among the listed phases, one built by analogy with a form of NaBiO₃.", "No moments survive from a start with parallel spins.", "The band gap is indirect, from a point near k = (0.27, −0.21, 0.71) to Γ. The least direct gap lies at Γ. Here k is in the reciprocal axes of the conventional cell."]}, "run_times": {"relaxation_and_ground_state": ["The learned potential PET-MAD, first guess at the structure, which DFT may not use (10 atoms): 10 s on 4 vCPUs (Intel Xeon).", "r²SCAN single point, 3 runs (10 atoms): from 8 s (36 k-points) to 20 s (245 k-points) on 4 vCPUs (Intel Xeon), summing to 48 s.", "r²SCAN relaxation (10 atoms, 4×4×4 k-mesh, 5 steps): 19 s on 4 vCPUs (Intel Xeon).", "r²SCAN single point with band energies, 3 runs (10 atoms, 4×4×4 k-mesh): from 8 s (bands at 18 k-points) to 12 s (bands at 69 k-points) on 4 vCPUs (Intel Xeon), summing to 30 s.", "r²SCAN+SOC single point with band energies (10 atoms, 36 k-points, bands at 11 k-points): 12 s on 16 vCPUs (Intel Xeon).", "Together these used 10 vCPU-minutes."]}}